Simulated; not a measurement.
{"formula": "Li4NpO5", "space_group": "I4/m", "property": "refractive index and optical absorption", "method": {"name": "r²SCAN by independent particles, moved to HSE06's gap, without excitons, local fields, phonons or spin–orbit coupling", "program": "dft", "known_error": "We have no test on magnets, and in our tests on 54 other crystals with direct gaps over 1.2 eV, it missed the refractive index measured below the gap by 3% on average."}, "notes": ["Spin–orbit coupling, which is left out, splits a partly filled f shell, and may change the gap and this spectrum markedly.", "The onsets share the error of HSE06's gap. We have no test on such magnets, and in our tests on four magnetic dioxides of actinides HSE06 missed the measured gap by 0.3 eV on average.", "The remaining notes are on the crystal's structure and ground state.", "A partly filled 5f shell has several states in r²SCAN, and a calculation can end in one that is up to 0.1 eV per atom above the lowest, with another gap and another ranking of the magnetic orders.", "The ground state's moments on neptunium are the spins alone, without the orbital moments that spin–orbit coupling brings. The real moments on neptunium, and their order, may be quite different, or they may vanish.", "r²SCAN puts the filled 5f levels of neptunium too high and the empty ones too low, so the real gap may be much wider than r²SCAN's, as it was by 1.5 to 2 eV in our tests of three dioxides.", "With spin–orbit coupling a gap in r²SCAN is usually too narrow, so it needn't be nearer the real one than the gap without.", "r²SCAN can choose the wrong magnetic order, or give one to a crystal that really has none."], "caution": "Some of these results are doubtful; see the notes after them.", "values": {"refractive_index_at_long_wavelengths": 1.97, "electronic_permittivity": 3.87, "refractive_index_at_589_nm": 2.01, "refractive_index_at_589_nm_by_polarisation": {"across c": 2.04, "along c": 1.94}, "birefringence_at_long_wavelengths": 0.105, "birefringence_at_589_nm": 0.107, "abbe_number": 33, "onset_of_direct_absorption_at_1_per_μm_eV": 4.99, "onset_above_band_gap_eV": 0.93, "onset_of_direct_absorption_at_10_per_μm_eV": 5.15, "direct_absorption_at_589_nm_per_μm": 0, "efficiency_of_an_ideal_solar_cell_0.5_μm_thick_by_direct_absorption_percent": 0.0}, "structure": {"cell": {"a": 6.654, "c": 4.416}, "sites": [["Li", "8h", 0.1886, 0.4153, 0], ["Np", "2a", 0, 0, 0], ["O", "2b", 0, 0, 0.5], ["O", "8h", 0.0871, 0.7132, 0]], "relaxed_in": "r²SCAN", "starting_structure": "a calculated one from the Materials Project"}, "ground_state": {"method": "r²SCAN", "program": "dft", "energy_above_hull_meV_per_atom": 0, "magnetic_order": "antiferromagnetic"}, "notes_on_the_results": {"notes": ["Every transition is moved up by 2.10 eV, which makes the least direct gap 4.14 eV, as in HSE06. The band gap in HSE06 is 4.05 eV, and without phonons nothing is absorbed between the two.", "The transition across r²SCAN's least direct gap is forbidden or nearly so: its Kane energy 2|p|²/m is under 0.01 eV. The first transition at that point whose mean Kane energy is 1 eV or more lies 1.50 eV higher.", "Direct absorption that is under 1 per μm, but can still matter in a thick piece, begins at the least direct gap of 4.14 eV.", "Some polarisation reaches 1 per μm at 4.16 eV, but from 4.26 to 4.93 eV none does, and only at 5.07 eV do they all. By axis, it is first reached at 4.16 eV across c and 4.93 eV along c. In between, the strongest absorption falls back to 0.24 per μm, at 4.68 eV.", "Up to 11 eV, the mean ε₂, smoothed, has peaks of 3.7 at 6.0 eV, 3.7 at 7.2 eV, 5.7 at 8.5 eV and 2.5 at 10.1 eV.", "The shift exceeds the gap that it corrects, so the strength of the absorption near the edge is uncertain. Where that absorption is strong, the index is uncertain too, even at long wavelengths. In a magnet one shift for all transitions is crude, and those within an ion's own shell, which colour many such crystals, are missing. With Np, spin–orbit coupling could lower the edge by anything from almost nothing to about 1.2 eV, depending on which states form it. If p, d or f levels of Np form a band edge, spin–orbit coupling mixes them, which can brighten a weak or forbidden transition, though not one that parity forbids, and can shrink the spread between polarisations. r²SCAN misplaces the f levels of Np, so the transitions from or to them are unreliable.", "A weaker band lies below the main absorption, and the onset at 1 per μm may be either's."]}, "run_times": {"this_property": ["HSE06 single point with band energies, 2 runs (40 atoms, 3×3×3 k-mesh, bands at 4 k-points, spin-polarised): 6.5 to 7.7 min each on 16 vCPUs (AMD EPYC).", "PBEsol+U single point, 2 runs (40 atoms, 2×2×2 k-mesh, spin-polarised): 7 to 9 s each on 4 vCPUs (AMD EPYC).", "PBEsol+U search for the lowest filling of the orbitals (40 atoms, 2×2×2 k-mesh, spin-polarised, light settings): 12 s on 4 vCPUs (AMD EPYC).", "r²SCAN single point with independent-particle optics, 2 runs (40 atoms, 96 k-points, spin-polarised): 39 s (1 k-point for the optics, 100 empty bands) and 11 min (144 empty bands) on 16 vCPUs (AMD EPYC).", "Together these used 6.9 vCPU-hours."]}}